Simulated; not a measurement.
{"formula": "LaPd2Pt3", "space_group": "P6/mmm", "property": "plasma frequency and Fermi velocity", "method": {"name": "r²SCAN", "program": "The DFT code and BoltzTraP2 26.3.1", "known_error": "In our tests on 28 metals, its plasma frequencies missed the measured ones by 13% in the median and were mostly too high, most of all in the magnets Fe and FeSn, at 1.7 and 2.6 times the measured."}, "notes": ["BoltzTraP2 interpolated the bands from 2394 irreducible k-points. The sums over the Fermi surface are at 300 K, without spin–orbit coupling. The plasma frequency is Drude's, unscreened. All electrons are taken to have one mean free path λ, which isn't calculated. Correlations that make electrons heavier are left out."], "structure": {"cell": {"a": 5.369, "c": 4.447}, "sites": [["La", "1a", 0, 0, 0], ["Pd", "2c", "1/3", "2/3", 0], ["Pt", "3g", 0.5, 0, 0.5]], "relaxed_in": "r²SCAN", "starting_structure": "a calculated one from the Open Quantum Materials Database"}, "values": {"plasma_frequency_eV": 4.62, "rms_fermi_velocity_1e5_m_per_s": 4.64, "resistivity_times_mean_free_path_1e-16_ohm_m2": 11.6, "lowest_plasma_frequency_eV": 4.32, "highest_plasma_frequency_eV": 5.16, "resistivity_times_mean_free_path_along_best_axis_1e-16_ohm_m2": 8.32, "resistivity_times_mean_free_path_along_worst_axis_1e-16_ohm_m2": 14.4}, "ground_state": {"method": "r²SCAN", "program": "dft", "energy_above_hull_meV_per_atom": 0, "magnetic_order": "none"}, "notes_on_the_results": {"notes": ["The plasma frequency is 4.32 eV in the ab plane and 5.16 along c, with a root mean square of 4.62. On their own k-mesh, these sums have 0.70 states per eV and atom at the Fermi level.", "The resistivity times λ is 14.4 × 10⁻¹⁶ Ω m² in the ab plane and 8.32 along c, with a harmonic mean of 11.6."]}, "run_times": {"this_property": ["r²SCAN single point with band energies, 2 runs (6 atoms, 576 k-points): 11 s (bands at 72 k-points) and 13 s (bands at 152 k-points) on 4 vCPUs (AMD EPYC).", "r²SCAN single point with band energies, 8 runs (6 atoms, 576 k-points): from 9 s (bands at 320 k-points) to 15 s (bands at 1,197 k-points) on 16 vCPUs (AMD EPYC), summing to 97 s.", "BoltzTraP2, band interpolation and Boltzmann transport, 5 runs (6 atoms, 5 bands): from 7 s (363 irreducible k-points) to 47 s (2,394 irreducible k-points) on 4 vCPUs (Intel Xeon), summing to 87 s.", "Together these used 33 vCPU-minutes."]}}